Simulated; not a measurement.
{"title": "A matched pair for the selective deposition of Ru: Ru(tmm)(CO)₃, with SiMe₃(NMe₂) as the inhibitor, on oxidised Cu and on SiO₂", "precursor": "Ru(tmm)(CO)₃ [tricarbonyl(trimethylenemethane)ruthenium]", "inhibitor": "SiMe₃(NMe₂) [(dimethylamino)trimethylsilane]", "co-reactant": "H₂ [hydrogen]", "series": ["Selective deposition: Ru(tmm)(CO)₃ [tricarbonyl(trimethylenemethane)ruthenium], after SiMe₃(NMe₂) [(dimethylamino)trimethylsilane], on two surfaces. The first is each member in turn, and the second is amorphous SiO₂ with 4.1 OH per nm²", "Selective deposition: Ru(tmm)(CO)₃ [tricarbonyl(trimethylenemethane)ruthenium], after each inhibitor, on two surfaces. The first is Cu₂O(100) with 5.6 bridging OH per nm² (a model of copper's native oxide), and the second is amorphous SiO₂ with 4.1 OH per nm²"], "method": "Plane-wave PAW DFT, on periodic slabs. Learned potentials quenched any glass and proposed the poses and paths, and r²SCAN+rVV10 refined the lowest, so it gives the structures, bond lengths and charges. The other functionals' energies are single points on those structures, with hybrids only where the slab has a gap. A lower pose or path may exist, and only a few sorts of first reaction were searched. On a layer those were up to three sorts at what is left of the surface, and one attack on the inhibitor.", "known_errors": "Such calculations failed our test of whether they predict a measured selectivity. A kinetic rule, which we fixed beforehand, turned their energies into a call of growth on one surface, on the other, or with no selectivity. It was right for 22 of 50 published cases (44%), where always saying “no selectivity” is right for 25. Of the 25 selective cases it got 6 and had 3 backwards, and it called 9 of the other 25 selective. Where all the functionals agreed it was right for 19 of 38. On 24 further cases it got 11, as does that same guess. This tests the slabs, the energies and that rule together, and says nothing of any one energy's accuracy. The simpler comparisons of rates that are given here weren't tested themselves, and neither they nor the methods' agreement should be read as a forecast of whether or where a film grows. Each surface is one small, ideal patch, which is taken to stay as it is. A rate is that of the most reactive site that was found, however scarce, so a face with few such sites can seem as reactive as one with many. Steps, grain boundaries, dirt, later reactions, the precursor's decomposition in the gas and the growth of nuclei are left out, so a ratio of first steps' rates isn't a film's selectivity. This method's transition states missed our check against measurements: r²SCAN+rVV10 put 18 of 19, mostly of small molecules on silicon and metals, lower against the gas than experiments do, and was off by 0.38 eV on average (76% of their mean size, or 3.7 decades in a rate at 250 °C), and rev-vdW-DF2 by 0.30 eV (59%). A second check judged r²SCAN+rVV10's mean errors by pass marks that we fixed beforehand. Its measurements are mostly of small molecules, and its desorptions mostly of weakly bound ones, near 200 K. The 55 free-energy barriers to desorption from metals were 22% off, mostly too high, which passes, but is no better than guessing one value for all (rev-vdW-DF2 was 30% off, mostly too low, and misses). Without Au and Ag r²SCAN+rVV10's error is 32%, which would miss. The 31 on bare oxides and graphite were 18% off, which passes (rev-vdW-DF2 was 29% off, and misses). The 20 prefactors of desorption were 1.5 decades off, mostly too high, which only just passes, but is no better than guessing one value for all. The 16 free-energy barriers to a first reaction on metals were 26% off, mostly too low, which misses (rev-vdW-DF2 was 26% off, mostly too low, and misses). The 14 free-energy barriers to a layer's decomposition on metals were 51% off, mostly too high, which misses, and is no better than guessing one value for all (rev-vdW-DF2 was 50% off, and misses). The worst was four times too high, in a perfect layer that left its fragments no free site, and 3 more layers gave no value. The 10 chances that a precursor reacts at a collision were 4.2 decades off, too high in 8, which misses, and is no better than guessing one value for all (rev-vdW-DF2 was 4.0 decades off, too high in 8, and misses). About half of those references are our estimates from the dose that saturates a face, whereas the calculation is for its best site. The 12 chances that H₂ or CH₄ reacts at a collision with a metal were 1.6 decades off, too high in 12, which passes (rev-vdW-DF2 was 1.0 decades off, too high in 10, and passes). The 43 full layers' densities were 27% off, which misses. On metals the outcome was right for 42 of 43 molecules that react on heating, and 18 of 27 that leave whole, which misses. Another 5 of its slowest cases hadn't ended. No rate was checked for a precursor of Mo, Ru or Hf, on a native oxide, or for any precursor on a layer. The SiO₂ slab isn't in its lowest form. The values here count from the slab as it was prepared, unless they say otherwise.", "definitions": "Energies are electronic ones, in eV, with no zero-point term. A binding energy, a top and a reaction energy count from the surface and the molecule apart, and are negative where they lie lower. A reaction's top is its highest saddle, or what stands in for one, and its products may lie higher still. Its barrier is that top above the whole molecule's bound state, as it's given. No barrier was searched between that state and the gas or a path's start, so the desorption barrier is taken as the binding's size. A reaction's values are those of the site where its path was followed, and its product may lie lower at another. A table of the fastest reaction's rates takes each method's own fastest at each temperature. But on a layer each reaction's way in from the gas was followed too, and gives the top where it's the harder step. A layer's loss counts from the intact layer, with any co-reactant apart. It's that of one of the better-held molecules, so a weaker one may go sooner, and the last ones later. A method that has no value for it is given r²SCAN+rVV10's in the fates. Those and the uptakes are a freshly dosed layer's, before any co-reactant. A star marks what is bound to the surface, and ·H a molecule or ligand that has taken up a hydrogen.", "rates": {"about": "Rates are by transition-state theory, from each named method's energies on r²SCAN+rVV10's structures, with a value for each temperature. The spread is the range of the methods' logarithms. rev-vdW-DF2 and optB88-vdW are close kin, so their agreement shows little. Gases are ideal, with their translation, rigid rotation, symmetry number and spin. Calculated vibrations are r²SCAN+rVV10's harmonic ones, of the whole molecule and of the surface's light atoms that it engages. A small imaginary one counts as real, and any under 50 cm⁻¹ is raised to that. Estimated vibrations come from a rule of ours, which turns a gas's rigid motions into soft vibrations and is fitted to calculated ones, so their prefactors are only typical ones. On 919 calculated states, most of them outside that fit, it misses the free energy's thermal part by 12% on average (about 13-fold in a rate at 280 °C), and by far more with bulky ligands, so it's shifted to match a like calculated state where there is one. For a bulky precursor that is bonded or reacting on an insulator's layer, that shift instead comes from fits of ours to how tightly its structure is held, made on about 4,000 calculated states. With each face left out in turn, they miss those states' thermal part by 5% on average (about threefold in a rate at 250 °C). They're less sure in the most crowded states, and at a top that is no saddle. Every site is taken to cover 0.2 nm², to match the calculated one, to ignore its neighbours and to trap each molecule that strikes it while it's empty. Desorption follows from that by detailed balance. “At once” marks a constant over kT/h, about 10¹³ s⁻¹, where this theory fails and no spread is given. A reaction's rate is how fast an unreacted site is converted for good, if that were its only reaction. A product can fall back until its by-product leaves, or until a further step uses it up, which is assumed to take a second. Only the time that a site spends unreacted is counted, so a rate can exceed that step's. A layer's group that leaves as a molecule counts as lost only once it's in the gas. The rate includes the wait for a molecule, so it can't exceed the collisions, and methods that all reach that limit may still differ on the barrier. Tunnelling, other conformers and a weakly bound molecule's free gliding are left out, so the spread isn't the whole error. These are single steps on an ideal face, and not rates of growth.", "celsius": [150, 250, 350], "pressures_Pa": {"precursor": 10, "inhibitor": 100, "co-reactant": 100}}, "surfaces": {"oxidised Cu": {"is": "Cu₂O(100) with 5.6 bridging OH per nm² (a model of copper's native oxide)", "note": "A real native oxide is disordered, can have Cu(II) at its top, and has the metal beneath it. This slab has none of those, and no Cu that lacks a bond.", "slab's_band_edges_from_the_vacuum_eV": {"r²SCAN+rVV10": {"highest_filled": -4.16, "lowest_empty": -3.0}, "HSE06-D3(BJ)": {"highest_filled": -4.9, "lowest_empty": -2.51}}}, "SiO₂": {"is": "amorphous SiO₂ with 4.1 OH per nm²", "note": "This is one patch of 1.5 nm² of one glass, whose sites differ from each other and from other patches'. It has strained small rings, and hollows about 5 Å deep.", "its_form_here": "These are the values of another form of the surface, 0.02 eV below the prepared one in r²SCAN+rVV10, to which it relaxed once a molecule was taken off.", "slab's_band_edges_from_the_vacuum_eV": {"r²SCAN+rVV10": {"highest_filled": -7.92, "lowest_empty": -1.73}, "HSE06-D3(BJ)": {"highest_filled": -8.86, "lowest_empty": -1.55}}}}, "precursor_on_the_clean_surfaces": {"SiO₂": {"cell": "1.45 nm², 101 atoms before the gas, 1×1 k-points and 540 eV", "whole_molecule": {"held_by": "1 hydrogen bond between its O and the face's H", "shortest_distances_Å": {"its O to the face's H": 2.04}, "bader_charge_of_the_bound_molecule_e": 0.04, "binding_energy_eV": {"r²SCAN+rVV10": -0.86, "rev-vdW-DF2": -0.73, "optB88-vdW": -1.06, "HSE06-D3(BJ)": -0.93, "ωB97M-V": -0.89, "spread": "0.33 eV (38%)"}, "vibrations": "calculated", "desorption": {"log10_prefactor_per_second_at_250_C": 17.6, "log10_rate_constant_per_second": {"r²SCAN+rVV10": [8.8, 10.5, 11.6], "rev-vdW-DF2": [10.3, 11.7, 12.7], "optB88-vdW": [6.3, 8.5, 9.9], "HSE06-D3(BJ)": [7.9, 9.8, 11.0], "ωB97M-V": [8.4, 10.2, 11.4], "spread": [4.0, 3.2, 2.8]}}}, "fastest_reaction_by_r²SCAN+rVV10_at_250_C": {"equation": "O–H* + Ru(tmm)(CO)₃ → O–Ru(CO)₃(tmm·H)*", "doubts": ["Some of these results are doubtful; see the notes after them."], "sort": "addition of the face's O–H to its tmm ligand and its Ru", "lengths_at_its_top_Å": {"O–H, parting": 1.51, "H–C, forming": 1.3, "Ru–O, forming": 3.41}, "bader_charge_of_the_gas's_atoms_at_its_end_e": 0.73, "vibrations": "calculated", "log10_prefactor_per_second_at_250_C": 12.0, "notes_on_the_results": {"doubts": ["By r²SCAN+rVV10 at 250 °C its product mostly falls back, so its rate rests on the assumed further step, and would be higher if that is quicker.", "Its reaction energy is that of a lower form of the product, to which no way was calculated."]}}, "other_reactions": [{"equation": "Ru(tmm)(CO)₃ → Ru(tmm)(CO)₂* + CO", "doubts": ["Some of these results are doubtful; see the notes after them."], "r²SCAN+rVV10": {"reaction_energy_with_the_by_product_in_the_gas_eV": 0.93}, "notes_on_the_results": {"doubts": ["Its saddle is very loose, or another motion's."]}}]}}, "inhibitor_on_the_clean_surfaces": {"oxidised Cu": {"whole_molecule": {"held_by": "1 hydrogen bond between its N and the face's H", "shortest_distances_Å": {"its N to the face's H": 1.7}, "bader_charge_of_the_bound_molecule_e": 0.04, "binding_energy_eV": {"r²SCAN+rVV10": -0.97, "rev-vdW-DF2": -0.84, "optB88-vdW": -1.04, "HSE06-D3(BJ)": -1.06, "spread": "0.22 eV (23%)"}, "vibrations": "calculated", "desorption": {"log10_prefactor_per_second_at_250_C": 17.8, "log10_rate_constant_per_second": {"r²SCAN+rVV10": [7.2, 9.2, 10.6], "rev-vdW-DF2": [8.8, 10.5, 11.7], "optB88-vdW": [6.4, 8.6, 10.1], "HSE06-D3(BJ)": [6.2, 8.4, 9.9], "spread": [2.6, 2.1, 1.8]}}}, "fastest_reaction_by_r²SCAN+rVV10_at_250_C": {"equation": "O–H* + SiMe₃(NMe₂) → O–SiMe₃* + HNMe₂", "sort": "exchange of its NMe₂ with the face's O–H", "lengths_at_its_top_Å": {"O–H, parting": 1.71, "H–N, forming": 1.05, "Si–O, forming": 2.33}, "reaction_energy_with_the_by_product_in_the_gas_eV": {"r²SCAN+rVV10": -1.06, "rev-vdW-DF2": -0.9, "optB88-vdW": -1.04, "HSE06-D3(BJ)": -1.21, "spread": "0.31 eV (29%)"}, "desorption_barrier_of_the_by_product_eV": {"r²SCAN+rVV10": 0.71, "rev-vdW-DF2": 0.64, "optB88-vdW": 0.75, "HSE06-D3(BJ)": 0.71, "spread": "0.11 eV (15%)"}, "vibrations": "calculated", "log10_prefactor_per_second_at_250_C": 11.9}, "other_reactions": [{"equation": "SiMe₃(NMe₂) → SiMe₃* + NMe₂*, with further changes of bonds", "r²SCAN+rVV10": {"reaction_energy_eV": -1.39}, "notes_on_the_results": {"doubts": ["Bonds other than its own changed too, and the energies include that."]}}]}, "SiO₂": {"cell": "1.45 nm², 101 atoms before the gas, 1×1 k-points and 540 eV", "whole_molecule": {"held_by": "1 hydrogen bond between its N and the face's H", "shortest_distances_Å": {"its N to the face's H": 1.61}, "its_most_stretched_bond": "Si–N, by 3%", "bader_charge_of_the_bound_molecule_e": 0.12, "binding_energy_eV": {"r²SCAN+rVV10": -1.08, "rev-vdW-DF2": -1.06, "optB88-vdW": -1.3, "HSE06-D3(BJ)": -1.18, "ωB97M-V": -1.06, "spread": "0.24 eV (22%)"}, "vibrations": "calculated", "desorption": {"log10_prefactor_per_second_at_250_C": 18.4, "log10_rate_constant_per_second": {"r²SCAN+rVV10": [6.5, 8.8, 10.3], "rev-vdW-DF2": [6.8, 9.0, 10.5], "optB88-vdW": [4.0, 6.7, 8.6], "HSE06-D3(BJ)": [5.4, 7.9, 9.6], "ωB97M-V": [6.9, 9.1, 10.6], "spread": [2.9, 2.4, 2.0]}}}, "fastest_reaction_by_r²SCAN+rVV10_at_250_C": {"equation": "O–H* + SiMe₃(NMe₂) → O–SiMe₃* + HNMe₂", "doubts": ["Some of these results are doubtful; see the notes after them."], "sort": "exchange of its NMe₂ with the face's O–H", "lengths_at_its_top_Å": {"O–H, parting": 2.16, "H–N, forming": 1.02, "Si–O, forming": 1.93}, "reaction_energy_with_the_by_product_in_the_gas_eV": {"r²SCAN+rVV10": -0.99, "rev-vdW-DF2": -0.92, "optB88-vdW": -1.02, "HSE06-D3(BJ)": -1.01, "ωB97M-V": -1.0, "spread": "0.10 eV (10%)"}, "desorption_barrier_of_the_by_product_eV": {"r²SCAN+rVV10": 0.51, "rev-vdW-DF2": 0.47, "optB88-vdW": 0.66, "HSE06-D3(BJ)": 0.54, "ωB97M-V": 0.54, "spread": "0.19 eV (37%)"}, "vibrations": "calculated", "log10_prefactor_per_second_at_250_C": 12.1, "notes_on_the_results": {"doubts": ["An approximate top stands in for its transition state, so its rate is rough.", "Its top is a saddle that a separate search of ours found, and wasn't converged again here."]}}}}, "inhibitor_layers": {"oxidised Cu": {"form": "a layer of SiC₃H₉ from SiMe₃(NMe₂), held by Si–O bonds, in place of some of the face's H (SiMe₃(NMe₂) + H* → SiC₃H₉* + C₂H₇N)", "molecules_in_the_cell": 4, "molecules_per_nm2": 2.8, "height_Å": 3.3, "bonds_to_the_face": {"Si–O": {"for_each_molecule": 1.0, "mean_Å": 1.66}}, "share_of_the_face_hidden_from_above": 0.88, "widest_opening_from_above_Å": 1.2, "widest_opening_with_one_missing_Å": 4.7, "face's_protons_left_in_the_cell": {"O–H": 4}, "energy_of_adding_the_first_eV": {"r²SCAN+rVV10": -1.06, "rev-vdW-DF2": -0.9, "optB88-vdW": -1.04, "HSE06-D3(BJ)": -1.21, "spread": "0.31 eV (29%)"}, "loss_by_heat": {"equation": "C₃H₉OSi* + H* → C₃H₁₀OSi", "doubts": ["Some of these results are doubtful; see the notes after them."], "note": "In r²SCAN+rVV10 its top is crossed far faster than this, and the rate is set by the escape of what leaves.", "reaction_energy_with_the_by_product_adsorbed_eV": {"r²SCAN+rVV10": 1.89, "rev-vdW-DF2": 1.84, "optB88-vdW": 1.91, "HSE06-D3(BJ)": 2.25, "spread": "0.41 eV (22%)"}, "reaction_energy_with_the_by_product_in_the_gas_eV": {"r²SCAN+rVV10": 3.06, "rev-vdW-DF2": 2.76, "optB88-vdW": 3.08, "HSE06-D3(BJ)": 3.81, "spread": "1.05 eV (34%)"}, "vibrations": "calculated and estimated", "log10_rate_per_molecule_per_second": {"r²SCAN+rVV10": [-16.0, -9.3, -4.8], "rev-vdW-DF2": [-12.4, -6.4, -2.5], "optB88-vdW": [-16.3, -4.9], "HSE06-D3(BJ)": [-24.9, -16.5, -10.8]}, "notes_on_the_results": {"doubts": ["Another proposed path, which might be lower, came to nothing in DFT.", "Its top has no imaginary vibration among the atoms that were moved, so it's very flat, or needs more of the face to move."]}}, "loss_by_H₂": {"equation": "C₃H₉OSi* + H₂ → C₃H₁₀OSi + H*", "doubts": ["Some of these results are doubtful; see the notes after them."], "reaction_energy_with_the_by_product_in_the_gas_eV": {"r²SCAN+rVV10": 0.51, "rev-vdW-DF2": 0.37, "optB88-vdW": 0.68, "HSE06-D3(BJ)": 0.63, "spread": "0.31 eV (61%)"}, "vibrations": "calculated", "log10_rate_per_molecule_per_second": {"r²SCAN+rVV10": [-7.0, -4.9, -3.5], "rev-vdW-DF2": [-6.8, -4.7, -3.3], "optB88-vdW": [-7.2, -5.0, -3.6], "HSE06-D3(BJ)": [-7.2, -5.0, -3.5], "spread": [0.4, 0.3, 0.3]}, "notes_on_the_results": {"doubts": ["A stretch of its way has no located saddle, and a higher one may lie there.", "This is of H₂'s binding. No bound state of the whole molecule was found."]}}}, "SiO₂": {"form": "a layer of SiC₃H₉ from SiMe₃(NMe₂), held by Si–O bonds, in place of some of the face's H (SiMe₃(NMe₂) + H* → SiC₃H₉* + C₂H₇N)", "molecules_in_the_cell": 4, "molecules_per_nm2": 2.8, "height_Å": 3.1, "bonds_to_the_face": {"Si–O": {"for_each_molecule": 1.0, "mean_Å": 1.67}}, "share_of_the_face_hidden_from_above": 0.79, "widest_opening_from_above_Å": 3.2, "widest_opening_with_one_missing_Å": 5.1, "face's_protons_left_in_the_cell": {"O–H": 2}, "energy_of_adding_the_first_eV": {"r²SCAN+rVV10": -1.06, "rev-vdW-DF2": -0.97, "optB88-vdW": -1.11, "HSE06-D3(BJ)": -1.12, "ωB97M-V": -1.06, "spread": "0.15 eV (14%)"}, "loss_by_heat": {"equation": "C₃H₉OSi* + H* → C₃H₁₀OSi", "doubts": ["Some of these results are doubtful; see the notes after them."], "reaction_energy_with_the_by_product_in_the_gas_eV": {"r²SCAN+rVV10": 2.16, "rev-vdW-DF2": 1.95, "optB88-vdW": 2.21, "HSE06-D3(BJ)": 2.31, "ωB97M-V": 2.17, "spread": "0.36 eV (17%)"}, "vibrations": "calculated and estimated", "log10_rate_per_molecule_per_second": {"r²SCAN+rVV10": [-5.6, -1.4, 1.1], "rev-vdW-DF2": [-3.7, -0.4, 1.9], "optB88-vdW": [-6.0, -1.5, 1.2], "HSE06-D3(BJ)": [-7.2, -2.5, 0.2], "ωB97M-V": [-5.7, -1.7, 0.8], "spread": [3.5, 2.1, 1.7]}, "notes_on_the_results": {"doubts": ["Its top has no imaginary vibration among the atoms that were moved, so it's very flat, or needs more of the face to move.", "A path with a saddle 0.28 eV lower was passed over, for its poorer product or its other stages.", "The step C₃H₉OSi* + H* → C₃H₁₀OSi uses up a cell's 2 remaining acidic H, so by itself it can take at most 2 of its 4 molecules, and only thins the layer.", "The layer is crowded, in that its weakest molecule gains 0.4 eV less than a lone one in r²SCAN+rVV10. Any one molecule's loss can relieve that, so a fast loss may only thin the layer."]}}, "loss_by_H₂": {"equation": "C₃H₉Si* + H₂ → C₃H₁₀Si + H*", "doubts": ["Some of these results are doubtful; see the notes after them."], "reaction_energy_with_the_by_product_in_the_gas_eV": {"rev-vdW-DF2": 1.13, "optB88-vdW": 1.4, "HSE06-D3(BJ)": 1.21, "ωB97M-V": 1.29}, "vibrations": "calculated", "log10_rate_per_molecule_per_second": {"rev-vdW-DF2": [-24.9, -19.4, -15.7], "optB88-vdW": [-25.6, -20.0, -16.1], "HSE06-D3(BJ)": [-25.7, -16.2], "ωB97M-V": [-27.4, -21.4, -17.4]}, "notes_on_the_results": {"doubts": ["The layer is crowded, in that its weakest molecule gains 0.4 eV less than a lone one in r²SCAN+rVV10. Any one molecule's loss can relieve that, so a fast loss may only thin the layer."]}}}}, "precursor_on_a_full_layer": {"oxidised Cu": {"not_searched": ["No attack on the inhibitor was searched, since none of the usual sorts suits it and this precursor.", "The clean face's reaction Ru(tmm)(CO)₃ → C₇H₅O₃Ru* + H*, by C–H scission wasn't searched here."], "whole_molecule": {"held_by": "no bond or hydrogen bond, going by distances", "shortest_distances_Å": {"its C to an inhibitor's H": 2.8}, "height_of_its_Ru_above_the_undisturbed_layer's_highest_heavy_atom_Å": 3.8, "bader_charge_of_the_bound_molecule_e": -0.02, "binding_energy_eV": {"r²SCAN+rVV10": -0.33, "rev-vdW-DF2": -0.28, "optB88-vdW": -0.45, "HSE06-D3(BJ)": -0.38, "spread": "0.17 eV (52%)"}, "vibrations": "estimated", "desorption": {"log10_rate_constant_per_second": {"r²SCAN+rVV10": ["at once", "at once", "at once"], "rev-vdW-DF2": ["at once", "at once", "at once"], "optB88-vdW": ["at once", "at once", "at once"], "HSE06-D3(BJ)": ["at once", "at once", "at once"]}}}}, "SiO₂": {"note": "These take the layer as given, though r²SCAN+rVV10 doesn't show it to stay at 350 °C.", "cell": "1.45 nm², with 149 atoms in the slab and its layer, 1×1 k-points and a cutoff of 540 eV", "not_searched": ["No attack on the inhibitor was searched, since none of the usual sorts suits it and this precursor."], "whole_molecule": {"held_by": "no bond or hydrogen bond, going by distances", "shortest_distances_Å": {"its O to the face's Si": 3.42}, "height_of_its_Ru_above_the_undisturbed_layer's_highest_heavy_atom_Å": 1.5, "bader_charge_of_the_bound_molecule_e": -0.02, "binding_energy_eV": {"r²SCAN+rVV10": -0.53, "rev-vdW-DF2": -0.45, "optB88-vdW": -0.72, "HSE06-D3(BJ)": -0.57, "ωB97M-V": -0.59, "spread": "0.27 eV (51%)"}, "vibrations": "estimated", "desorption": {"log10_rate_constant_per_second": {"r²SCAN+rVV10": [12.6, "at once", "at once"], "rev-vdW-DF2": ["at once", "at once", "at once"], "optB88-vdW": [10.3, 11.7, 12.6], "HSE06-D3(BJ)": [12.1, "at once", "at once"], "ωB97M-V": [12.9, "at once"]}}}, "other_reactions": [{"equation": "O–H* + Ru(tmm)(CO)₃ → O–Ru(CO)₃(tmm·H)*", "doubts": ["Some of these results are doubtful; see the notes after them."], "r²SCAN+rVV10": {"reaction_energy_eV": 1.49}, "notes_on_the_results": {"doubts": ["At 250 °C its product mostly falls back.", "Its saddle wasn't followed down to the reactants and the products."]}}]}}, "precursor_on_a_layer_with_one_molecule_missing": {"oxidised Cu": {"not_searched": ["No attack on the inhibitor was searched, since none of the usual sorts suits it and this precursor.", "The clean face's reaction Ru(tmm)(CO)₃ → C₇H₅O₃Ru* + H*, by C–H scission wasn't searched here."], "whole_molecule": {"held_by": "hydrogen bonding of its O to the face's H", "shortest_distances_Å": {"its O to the face's H": 2.13}, "height_of_its_Ru_above_the_undisturbed_layer's_highest_heavy_atom_Å": 0.8, "bader_charge_of_the_bound_molecule_e": -0.01, "binding_energy_eV": {"r²SCAN+rVV10": -0.77, "rev-vdW-DF2": -0.58, "optB88-vdW": -0.9, "HSE06-D3(BJ)": -0.82, "spread": "0.32 eV (42%)"}, "vibrations": "estimated", "desorption": {"log10_prefactor_per_second_at_250_C": 17.6, "log10_rate_constant_per_second": {"r²SCAN+rVV10": [9.7, 12.2], "rev-vdW-DF2": [11.9, 13.0, "at once"], "optB88-vdW": [8.2, 10.0], "HSE06-D3(BJ)": [9.1, 10.7]}}}, "fastest_reaction_by_r²SCAN+rVV10_at_250_C": {"equation": "Ru(tmm)(CO)₃ → Ru(tmm)(CO)₂* + CO", "sort": "loss of its CO to the gas", "lengths_at_its_top_Å": {"Ru–C, parting": 3.05, "Ru–O, forming": 2.89}, "reaction_energy_with_the_by_product_in_the_gas_eV": {"r²SCAN+rVV10": 0.88, "rev-vdW-DF2": 1.13, "optB88-vdW": 0.8, "HSE06-D3(BJ)": 0.85, "spread": "0.33 eV (37%)"}, "desorption_barrier_of_the_by_product_eV": {"r²SCAN+rVV10": 0.26, "rev-vdW-DF2": -0.06, "optB88-vdW": -0.04, "HSE06-D3(BJ)": -0.26, "spread": "0.52 eV (200%)"}, "vibrations": "calculated and estimated", "log10_prefactor_per_second_at_250_C": 11.9}, "other_reactions": [{"equation": "O–H* + Ru(tmm)(CO)₃ → O–Ru(CO)₃(tmm·H)*", "notes_on_the_results": {"doubts": ["At 250 °C its product mostly falls back."]}}]}, "SiO₂": {"note": "These take the layer as given, though r²SCAN+rVV10 doesn't show it to stay at 350 °C.", "cell": "1.45 nm², with 137 atoms in the slab and its layer, 1×1 k-points and a cutoff of 540 eV", "not_searched": ["No attack on the inhibitor was searched, since none of the usual sorts suits it and this precursor."], "whole_molecule": {"held_by": "no bond or hydrogen bond, going by distances", "shortest_distances_Å": {"its H to the face's Si": 3.04}, "height_of_its_Ru_above_the_undisturbed_layer's_highest_heavy_atom_Å": 0.5, "bader_charge_of_the_bound_molecule_e": -0.01, "binding_energy_eV": {"r²SCAN+rVV10": -0.66, "rev-vdW-DF2": -0.52, "optB88-vdW": -0.85, "HSE06-D3(BJ)": -0.64, "ωB97M-V": -0.72, "spread": "0.33 eV (50%)"}, "vibrations": "estimated", "desorption": {"log10_prefactor_per_second_at_250_C": 17.6, "log10_rate_constant_per_second": {"r²SCAN+rVV10": [11.0, 12.3, "at once"], "rev-vdW-DF2": [12.6, "at once", "at once"], "optB88-vdW": [8.8, 10.5, 11.6], "HSE06-D3(BJ)": [12.4, "at once"], "ωB97M-V": [10.4, 12.7]}}}, "fastest_reaction_by_r²SCAN+rVV10_at_250_C": {"equation": "O–H* + Ru(tmm)(CO)₃ → O–Ru(CO)₃(tmm·H)*", "doubts": ["Some of these results are doubtful; see the notes after them."], "sort": "addition of the face's O–H to its tmm ligand and its Ru", "lengths_at_its_top_Å": {"O–H, parting": 1.6, "H–C, forming": 1.22, "Ru–O, forming": 3.1}, "vibrations": "estimated", "log10_prefactor_per_second_at_250_C": 12.5, "notes_on_the_results": {"doubts": ["By r²SCAN+rVV10 at 250 °C its product mostly falls back, so its rate rests on the assumed further step, and would be higher if that is quicker."]}}, "other_reactions": [{"equation": "Ru(tmm)(CO)₃ → Ru(tmm)(CO)₂* + CO", "r²SCAN+rVV10": {"reaction_energy_with_the_by_product_in_the_gas_eV": 1.1}}]}}, "comparison": {"about": "These are calculated steps on ideal slabs, and no forecast of whether or where a film grows, even where the methods agree. A rule that we built on such steps called 22 of 50 published cases of selective deposition rightly (44%), where always saying “no selectivity” gets 25. What follows comes from the same states as the rates above. The precursor's uptake is how often an empty site gains it for at least a second. Where the bound molecule stays that long, every collision is assumed to count, less any that a calculated saddle before that state turns back. Otherwise it's the collisions times the chance of its likeliest reaction that leaves its central atom there. It has a range where a product can fall back or carry that atom off, or where the whole molecule, if it ignored its neighbours, would fill most sites but leaves within a second, as the further step that uses that state up takes a second or no time. Where r²SCAN+rVV10 has a by-product leave within that second, its calculated exit is the further step, and gives no range. By our own criterion the inhibitor stays where a lone molecule takes the layer's form within 100 s at 100 Pa, and then can't return to the gas within a second. A form that loses an H to a metal, or an acidic one to a bare metallic nitride's N or a metal's adsorbed O (whose hop to the metal is assumed), stays instead unless it's over 0.2 eV uphill in free energy, with that H adsorbed or gone as H₂ at 0.1 Pa, and always where we lack the H's energy. The layer is then taken to be complete, unless heat removes one of its molecules, or takes one over the top of a scission on a metal (other than a β hydrogen's), within a second, which may only thin it, and the precursor then has no rate. Nor has it where a form that wouldn't last crosses such a top, or loses one of two fragments other than H, sooner than it returns to the gas. Otherwise, where no form stays the surface is taken to be clean, though a few molecules may still break there, and where only another form does, whose layer wasn't calculated, the precursor has no rate. A layer is full by our own cut-off on what a further molecule gains, and a missing molecule's site is as it was before the inhibitor came. Further bonds, cross-links and reactions of a molecule's leftover ligands are left out, and only a few sorts of loss were searched. A form that has given off a by-product is assumed not to return, though on a hydroxylated oxide it might, by taking a neighbouring OH's proton.", "the_inhibitor's_fate": {"oxidised Cu": {"r²SCAN+rVV10": ["stays", "stays", "stays"], "rev-vdW-DF2": ["stays", "stays", "stays"], "optB88-vdW": ["stays", "stays", "stays"], "HSE06-D3(BJ)": ["stays", "stays", "stays"]}, "SiO₂": {"r²SCAN+rVV10": ["stays", "stays", "is thinned by heat"], "rev-vdW-DF2": ["stays", "stays", "is thinned by heat"], "optB88-vdW": ["stays", "stays", "is thinned by heat"], "HSE06-D3(BJ)": ["stays", "stays", "is thinned by heat"], "ωB97M-V": ["stays", "stays", "is thinned by heat"]}}, "log10_of_the_precursor's_uptake_on_oxidised Cu_over_that_on_SiO₂": {"without the inhibitor": {"rev-vdW-DF2": ["-7.8 to -1.7", "-6.5 to 0.5", "-5.8 to 2.7"], "optB88-vdW": ["-8.6 to -3.0", "-7.8 to -0.5", "-6.4 to 1.8"]}}, "at_250_C": {"the inhibitor": "By r²SCAN+rVV10, on oxidised Cu the inhibitor stays, and on SiO₂ it stays. On SiO₂ the inhibitor's own barrier is rough, as its top is no saddle. On SiO₂ heat removes a better-held molecule of the layer in very roughly 10^1 s (C₃H₉OSi* + H* → C₃H₁₀OSi, +2.2 eV), but that uses up the acidic H, and so only thins it. What that leaves can differ from the calculated gap. On SiO₂ one more molecule would still lower the free energy, by about 0.5 eV. On SiO₂ our full layer is denser than most measured trimethylsilyl layers on silica, so a real one may block far less.", "without the inhibitor": "By r²SCAN+rVV10, on oxidised Cu the precursor is taken up by reacting (Ru(tmm)(CO)₃ → Ru(tmm)(CO)₂* + CO), at about 10^-6 s⁻¹, or at about 10^-3 s⁻¹ if the product of another path (O–H* + Ru(tmm)(CO)₃ → O–Ru(CO)₃(tmm·H)*), which can fall back, is used up at once. On oxidised Cu that reaction may have an easier way than the one that is given, so the rate may be too low. On SiO₂ the precursor is taken up by reacting (O–H* + Ru(tmm)(CO)₃ → O–Ru(CO)₃(tmm·H)*), at about 10^-4 s⁻¹. Its calculated uptake is left undecided between the two by all 4 methods."}}}